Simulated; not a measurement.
{"material": "amorphous SiO₂/largely crystalline HfO₂ with an oxide layer of 75% Ti and 25% Ce", "family": "dipole layers between amorphous silica and largely crystalline hafnia", "design": {"dopant": "Ti", "codopant": "Ce", "share": 25}, "added_cations_1e14_per_cm2": {"Ce": 1.81, "Ti": 5.44}, "method": "Learned potentials made this structure. NEP89 quenched the two films, and PET-MAD relaxed them, and then, with every mass set to 25 u, melted the middle of the stack at 5000 K, held it at 3200 K for 4.5 ps, cooled it to 1400 K in 9 ps and then to 100 K, and relaxed it. r²SCAN at 500 eV (PAW, Γ point, dipole correction) then relaxed it for up to 12 steps, towards 0.12 eV/Å. Atoms tagged 0 stayed where the potentials put them, and those tagged 2 moved as one body. The undoped stacks' and crystalline oxides' values were calculated beforehand in the DFT code, with the same PAW files. A threshold shift is the vacuum step of a blank, which is the same stack with a layer of HfO₂, less this stack's.", "check_against_measurements": "This method missed its check: for six elements, differences between mean shifts were 0.32 V off, where 0.25 was allowed and predicting no change gives 0.44. That supports a large change's direction, and not its size. The other quantities are unchecked. No measured shift was compared for Ce. Measured with Ti alone, in other stacks: about +0.25 V for 1 nm of its oxide (Maeng et al., Applied Physics Letters 96, 082905, 2010).", "limits": "There is no silicon channel, gate metal or fixed charge, and the layer was put at the interface by hand. The potentials have no explicit long-range electrostatics. PET-MAD's energies favour large dipoles more than r²SCAN's do, so it probably exaggerates differences between layers. The slab's free faces can set its gap. The melt's height is fixed by an assumed volume for each oxide, which the added thickness mostly repeats.", "note": "This is one small glass. Its step scatters from glass to glass by 0.6 to 1.2 V, depending on the layer, so only the mean of many is a prediction. A state's shares are as the DFT code divides it among the atoms, and another division would give other shares.", "zero_of_the_shifts": "The blank only adds HfO₂ to HfO₂, which should shift nothing, yet its vacuum step lies 0.26 ± 0.05 V from that of the stack with no layer, for an unknown cause. So the zero of these shifts is unsure by about that much, and those from the blank were mostly more negative than the measured ones.", "threshold_shift_of_all_cells_V": {"mean": -0.278, "standard_error": 0.061, "cells": 122, "mean_from_the_stack_with_no_layer": -0.015}, "r2SCAN": {"vacuum_step_hafnia_less_silica_eV": -0.919, "slab_gap_eV": 1.454, "highest_filled_state_shares": {"O": 0.94, "Si": 0.0, "Hf": 0.05, "Ti": 0.01, "Ce": 0.0}, "lowest_empty_state_shares": {"O": 0.05, "Si": 0.0, "Hf": 0.0, "Ti": 0.0, "Ce": 0.95}, "threshold_shift_V": -0.047, "largest_force_left_eV_per_angstrom": 0.422, "dopants": {"Ce": {"effective_coordination_number": 5.28, "oxygen_bond_angstrom": 2.261, "share_of_its_oxygens_on_Si": 0.46, "share_of_its_oxygens_on_Hf": 0.38}, "Ti": {"effective_coordination_number": 4.06, "oxygen_bond_angstrom": 1.856, "share_of_its_oxygens_on_Si": 0.36, "share_of_its_oxygens_on_Hf": 0.5}}, "Si_O_Si_bridges": 41, "oxygens_on_one_Si": 14, "O_O_bonds": 0}, "HSE06_on_that_structure": {"vacuum_step_hafnia_less_silica_eV": -0.947, "slab_gap_eV": 2.83}, "structure_from_the_learned_potentials": {"cell_angstrom": [10.5, 10.5, 29.0], "elements": "O Si Si Si O O O Si O O O O O O O Si O O Si Si O O Si O O Si O O Si O Si O Si O Si O O O Si O O O O O Si Si O O O Si O O O O Si O O Si O O O O O Si O Si O Si Si Si O O O O Hf O O O Hf Hf O Hf O Hf Hf O O Hf O O O O Hf O O O O Hf Hf O O O Hf O O Hf O O O O Hf O Hf Hf O O Hf Hf Hf O O O O O O O O O Hf O O Hf Hf Hf Hf O O O O Hf O O O O O O O O O Ti O O O Ti O Ce O O O Ti O O Ti Ti O Ti Ce O", "tags": "000101011001010100111011011100010111100000010000100101010111101011000101121212111112222212121112122222221121222112121211212212111121221211222111111111111111111111111111", "positions_angstrom": [[7.743, 0.365, 5.568], [9.655, 6.299, 8.187], [7.18, 1.645, 6.443], [0.073, 6.9, 10.784], [1.966, 5.513, 5.77], [2.791, 3.967, 9.765], [10.245, 7.582, 7.402], [2.127, 9.33, 10.304], [1.742, 0.302, 10.867], [6.762, 8.245, 5.374], [7.498, 1.3, 8.021], [9.752, 0.848, 10.804], [8.402, 5.485, 7.536], [5.705, 9.19, 12.364], [0.429, 5.288, 8.109], [9.467, 0.484, 12.391], [3.124, 0.401, 6.795], [3.268, 7.054, 7.533], [1.722, 4.363, 14.174], [1.655, 4.167, 10.927], [4.985, 4.364, 11.651], [9.973, 4.476, 5.817], [5.244, 5.944, 11.323], [4.242, 6.921, 12.239], [5.882, 6.712, 7.361], [10.047, 8.178, 13.328], [6.658, 6.378, 12.006], [7.063, 10.018, 10.135], [1.796, 0.036, 7.665], [5.55, 1.588, 6.244], [4.544, 6.226, 8.119], [10.343, 9.658, 12.744], [3.195, 3.532, 8.211], [9.388, 6.795, 9.679], [9.731, 9.236, 16.845], [8.432, 5.766, 14.838], [0.752, 2.847, 10.699], [1.057, 1.199, 8.559], [6.973, 10.341, 8.57], [4.412, 6.795, 5.234], [4.245, 4.676, 7.737], [9.366, 8.758, 5.383], [4.045, 2.17, 8.32], [1.929, 4.318, 12.547], [7.913, 9.271, 5.963], [8.308, 4.665, 6.139], [7.144, 5.593, 5.336], [2.264, 9.379, 8.71], [1.821, 0.956, 16.215], [2.872, 6.86, 5.955], [5.365, 10.351, 8.212], [4.881, 6.299, 9.74], [7.734, 9.245, 7.612], [3.591, 9.052, 10.885], [6.051, 6.814, 5.749], [2.729, 5.52, 14.796], [7.751, 3.126, 6.113], [6.552, 10.439, 11.626], [9.875, 1.631, 13.48], [0.489, 9.32, 17.967], [0.823, 7.61, 14.164], [1.903, 3.441, 7.199], [1.069, 8.164, 10.625], [0.908, 4.65, 6.676], [0.931, 5.564, 10.656], [4.169, 8.553, 12.282], [0.64, 10.018, 6.694], [0.274, 8.526, 6.202], [4.538, 0.976, 7.362], [0.683, 1.327, 10.174], [1.712, 7.989, 5.565], [7.878, 0.164, 12.506], [8.826, 4.058, 19.717], [2.226, 5.784, 21.944], [9.945, 2.287, 19.638], [10.199, 2.289, 21.738], [5.84, 9.811, 17.955], [2.227, 9.285, 21.947], [4.863, 2.489, 19.704], [4.892, 5.894, 19.498], [8.841, 5.383, 17.585], [9.948, 5.826, 19.54], [5.872, 5.184, 17.696], [3.692, 9.284, 23.344], [6.357, 0.541, 22.243], [7.472, 2.292, 21.945], [4.944, 5.79, 21.76], [6.357, 7.538, 22.243], [9.762, 7.695, 16.378], [4.987, 0.538, 23.717], [3.143, 1.965, 18.812], [7.803, 4.041, 23.761], [9.764, 9.158, 19.722], [6.116, 2.264, 18.154], [0.699, 2.486, 17.962], [7.469, 9.29, 21.948], [3.499, 7.321, 20.019], [3.692, 2.283, 23.345], [8.949, 2.289, 23.325], [10.241, 7.539, 23.692], [7.801, 0.542, 23.76], [10.198, 5.788, 21.738], [3.691, 5.784, 23.342], [4.944, 9.289, 21.761], [8.537, 9.535, 17.914], [1.864, 0.565, 18.214], [2.544, 7.533, 23.761], [8.689, 0.463, 20.057], [2.544, 4.034, 23.76], [4.988, 7.535, 23.718], [1.112, 0.534, 22.226], [8.841, 7.442, 19.687], [2.286, 7.558, 18.402], [1.112, 4.034, 22.223], [2.996, 9.58, 18.87], [2.544, 0.533, 23.766], [7.472, 3.877, 18.144], [8.949, 5.788, 23.325], [2.195, 3.977, 18.449], [3.664, 4.186, 19.818], [10.243, 4.036, 23.693], [8.59, 8.281, 14.008], [10.24, 0.538, 23.693], [4.988, 4.037, 23.719], [2.379, 8.18, 16.37], [4.945, 2.291, 21.762], [5.855, 0.544, 20.125], [6.097, 7.48, 20.123], [4.852, 8.998, 19.588], [0.894, 4.012, 20.059], [2.227, 2.282, 21.947], [4.448, 5.375, 16.21], [1.112, 7.535, 22.223], [8.948, 9.288, 23.325], [7.292, 0.577, 18.572], [7.471, 5.789, 21.946], [7.946, 3.308, 16.044], [6.186, 4.102, 20.041], [7.802, 7.538, 23.76], [6.357, 4.04, 22.244], [10.197, 9.288, 21.738], [9.794, 10.432, 15.793], [0.784, 0.611, 19.986], [0.835, 5.807, 17.995], [4.544, 7.252, 15.31], [6.443, 8.91, 15.492], [9.824, 7.051, 12.177], [8.622, 2.07, 18.093], [0.312, 4.628, 15.035], [9.777, 5.91, 16.134], [3.257, 5.711, 17.906], [0.857, 7.597, 20.007], [1.918, 2.802, 14.604], [7.454, 4.182, 14.61], [3.584, 3.448, 16.604], [10.427, 1.96, 15.507], [4.279, 0.302, 16.008], [3.28, 8.889, 13.58], [5.868, 4.998, 14.81], [4.957, 9.063, 16.425], [4.564, 7.771, 17.87], [7.138, 3.14, 13.137], [5.463, 2.822, 12.568], [2.6, 7.574, 14.739], [5.636, 1.266, 11.585], [3.462, 1.884, 15.514], [6.736, 7.365, 14.005], [4.466, 2.367, 14.018]]}, "structure_after_r2SCAN": {"cell_angstrom": [10.5, 10.5, 29.0], "elements": "O Si Si Si O O O Si O O O O O O O Si O O Si Si O O Si O O Si O O Si O Si O Si O Si O O O Si O O O O O Si Si O O O Si O O O O Si O O Si O O O O O Si O Si O Si Si Si O O O O Hf O O O Hf Hf O Hf O Hf Hf O O Hf O O O O Hf O O O O Hf Hf O O O Hf O O Hf O O O O Hf O Hf Hf O O Hf Hf Hf O O O O O O O O O Hf O O Hf Hf Hf Hf O O O O Hf O O O O O O O O O Ti O O O Ti O Ce O O O Ti O O Ti Ti O Ti Ce O", "tags": "000101011001010100111011011100010111100000010000100101010111101011000101121212111112222212121112122222221121222112121211212212111121221211222111111111111111111111111111", "positions_angstrom": [[7.743, 0.365, 5.568], [9.655, 6.299, 8.187], [7.18, 1.645, 6.443], [0.06, 6.832, 10.808], [1.966, 5.513, 5.77], [2.766, 4.002, 9.722], [10.245, 7.582, 7.402], [2.144, 9.255, 10.297], [1.769, 0.233, 10.853], [6.762, 8.245, 5.374], [7.498, 1.3, 8.021], [9.779, 0.761, 10.78], [8.402, 5.485, 7.536], [5.861, 9.041, 12.142], [0.429, 5.288, 8.109], [9.58, 0.356, 12.365], [3.124, 0.401, 6.795], [3.268, 7.054, 7.533], [2.095, 4.107, 14.061], [1.681, 4.091, 10.92], [5.062, 4.239, 11.596], [9.973, 4.476, 5.817], [5.272, 5.821, 11.262], [4.258, 6.809, 12.171], [5.882, 6.712, 7.361], [10.388, 8.123, 13.314], [6.724, 6.284, 11.817], [7.225, 9.924, 10.074], [1.796, 0.036, 7.665], [5.55, 1.588, 6.244], [4.544, 6.226, 8.119], [10.555, 9.588, 12.667], [3.195, 3.532, 8.211], [9.396, 6.756, 9.69], [10.343, 8.672, 16.526], [8.462, 5.538, 14.587], [0.788, 2.769, 10.718], [1.057, 1.199, 8.559], [6.973, 10.341, 8.57], [4.412, 6.795, 5.234], [4.245, 4.676, 7.737], [9.366, 8.758, 5.383], [4.045, 2.17, 8.32], [2.237, 4.138, 12.446], [7.913, 9.271, 5.963], [8.308, 4.665, 6.139], [7.144, 5.593, 5.336], [2.264, 9.379, 8.71], [2.186, 0.508, 15.784], [2.872, 6.86, 5.955], [5.365, 10.351, 8.212], [4.876, 6.261, 9.723], [7.734, 9.245, 7.612], [3.611, 8.981, 10.874], [6.051, 6.814, 5.749], [3.166, 5.196, 14.67], [7.751, 3.126, 6.113], [6.704, 10.336, 11.544], [9.962, 1.483, 13.453], [1.125, 8.767, 17.611], [1.291, 7.467, 13.774], [1.903, 3.441, 7.199], [1.128, 8.033, 10.592], [0.908, 4.65, 6.676], [0.818, 5.435, 10.834], [4.323, 8.454, 12.187], [0.64, 10.018, 6.694], [0.274, 8.526, 6.202], [4.538, 0.976, 7.362], [0.709, 1.265, 10.173], [1.712, 7.989, 5.565], [8.012, -0.122, 12.494], [9.461, 3.38, 19.361], [2.872, 5.136, 21.618], [10.619, 1.618, 19.3], [10.846, 1.641, 21.412], [6.435, 9.164, 17.619], [2.873, 8.637, 21.621], [5.485, 1.817, 19.381], [5.534, 5.21, 19.236], [9.386, 4.888, 17.376], [10.542, 5.183, 19.267], [6.488, 4.615, 17.405], [4.339, 8.635, 23.019], [7.003, -0.108, 21.917], [8.119, 1.644, 21.62], [5.591, 5.142, 21.435], [7.003, 6.89, 21.917], [10.488, 7.098, 16.127], [5.634, -0.111, 23.392], [3.74, 1.328, 18.582], [8.449, 3.392, 23.436], [10.445, 8.577, 19.404], [6.757, 1.634, 17.82], [1.35, 1.906, 17.649], [8.116, 8.642, 21.622], [4.184, 6.724, 19.691], [4.339, 1.635, 23.019], [9.596, 1.641, 23.0], [10.888, 6.891, 23.366], [8.448, -0.107, 23.434], [10.844, 5.14, 21.412], [4.338, 5.136, 23.017], [5.591, 8.641, 21.436], [9.132, 8.856, 17.593], [2.623, -0.085, 17.729], [3.191, 6.885, 23.435], [9.316, -0.13, 19.686], [3.191, 3.386, 23.435], [5.634, 6.887, 23.392], [1.759, -0.114, 21.9], [9.52, 6.858, 19.426], [2.864, 6.912, 18.165], [1.759, 3.386, 21.897], [3.672, 8.891, 18.5], [3.19, -0.115, 23.44], [8.067, 3.278, 17.839], [9.596, 5.14, 22.999], [2.824, 3.379, 18.213], [4.319, 3.528, 19.553], [10.889, 3.387, 23.368], [9.115, 8.157, 14.295], [10.886, -0.11, 23.367], [5.634, 3.389, 23.393], [2.992, 7.578, 16.095], [5.592, 1.642, 21.436], [6.508, -0.115, 19.783], [6.742, 6.832, 19.776], [5.498, 8.341, 19.281], [1.501, 3.304, 19.8], [2.874, 1.634, 21.621], [5.025, 5.237, 16.063], [1.758, 6.887, 21.897], [9.595, 8.64, 23.0], [7.927, -0.056, 18.202], [8.118, 5.141, 21.62], [8.521, 2.986, 15.72], [6.832, 3.444, 19.716], [8.449, 6.89, 23.434], [7.003, 3.391, 21.918], [10.844, 8.64, 21.412], [10.365, 9.96, 15.584], [1.456, -0.05, 19.603], [1.531, 5.149, 17.906], [5.246, 6.882, 14.823], [6.639, 8.997, 14.991], [9.763, 7.128, 12.176], [9.294, 1.434, 17.635], [0.615, 4.412, 14.741], [9.923, 5.445, 15.744], [3.887, 5.12, 17.736], [1.513, 7.044, 19.724], [2.267, 2.564, 14.512], [7.705, 3.801, 14.343], [4.04, 2.988, 16.411], [10.761, 1.572, 15.468], [4.407, -0.145, 16.243], [3.667, 8.8, 13.608], [5.996, 4.139, 14.62], [5.339, 8.688, 16.147], [5.216, 7.044, 17.341], [7.424, 2.916, 12.762], [5.664, 2.697, 12.471], [3.047, 7.2, 14.398], [5.832, 1.178, 11.422], [3.796, 1.545, 15.327], [7.228, 7.433, 13.634], [4.806, 1.832, 13.847]]}, "run_times": ["melt and quench of 2 cells with the learned potential PET-MAD, 64 runs (168 atoms): 2,931 to 5,860 s each on 4 vCPUs (AMD EPYC).", "r²SCAN relaxation, 128 runs (168 atoms): 215 to 11,271 s each on 16 vCPUs (AMD EPYC, Intel Xeon).", "HSE06 single point, 4 runs (168 atoms): 455 to 694 s each on 16 vCPUs (AMD EPYC)."]}